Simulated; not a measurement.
{"material": "A free film of non-polar orthorhombic (Pbcn) Hf0.5Zr0.5O2 with (010) faces, 6 layers of cations thick, at its crystal's own lattice, with 2 × (H2O taken up) on each face of the cell", "series": ["A free film of Hf0.5Zr0.5O2 with faces that come from the fluorite cube's {100}, 6 layers of cations thick, at its crystal's own lattice, with 2 × (H2O taken up) on each face of the cell. What changes is the phase and its face.", "A free film of non-polar orthorhombic (Pbcn) Hf0.5Zr0.5O2 with (010) faces, 6 layers of cations thick, at its crystal's own lattice, with both faces ended alike. What changes is the ending.", "A free film of a compound in the phase non-polar orthorhombic (Pbcn) with (010) faces, 6 layers of cations thick, at its crystal's own lattice, with 2 × (H2O taken up) on each face of the cell. What changes is the compound.", "A free film of non-polar orthorhombic (Pbcn) Hf0.5Zr0.5O2 with (010) faces, 6 layers of cations thick, at its crystal's own lattice, with n × (H2O taken up) on each face of the cell. What changes is the number n."], "method": "Plane-wave PAW DFT in VASP 6.6.1, with static nuclei and a 600 eV cutoff, on a neutral periodic film of Hf6Zr6O28H8 with 14 Å of vacuum and a dipole correction. It was cut from the crystal's r²SCAN+rVV10 structure (indexed on a cell of 4.949, 5.694 and 5.209 Å at 90.0°, 90.0° and 90.0°), with a face of 4.949 × 5.209 Å at 90.0°. Hf and Zr fill alternate planes, which cross the film. Energies are on a 2×2 k-mesh that is shifted off Γ. Levels are on a 2×2 one with Γ, which can miss a band's edge, and so are HSE06's energies, as differences from r²SCAN+rVV10's. One-shot HSE06 is HSE06's energy and levels on r²SCAN+rVV10's orbitals, without self-consistency. There is no vibrational energy, substrate or electrode. The learned potential PET-MAD, with an electrostatic term of ours, relaxed 1480 arrangements of a face on 2 cuts of the crystal, with the inside held, and then 64 whole films. It also relaxed 8 starts made from the forms that like films take at another thickness or strain, in a smaller cell or in a like compound, or from its own with Hf and Zr exchanged. With steps from PET-MAD, r²SCAN+rVV10 relaxed 7 structures, and this is the lowest that keeps the phase. The others ended -0.41, -0.82, -0.82, -1.00, -1.00 and -1.00 eV from it. No larger cell was searched, and no other phase unless this film or a like one fell into it. Every atom was free, with no symmetry. The other functionals' values are single points on that structure and on its crystal's. By our own marks, a film keeps its phase if at most a twentieth of its middle layers' bonds break, as few are new, and as vectors they lie within 0.35 Å of the crystal's on average. A bond that moves by over 1.2 Å counts as broken.", "known_errors": ["r²SCAN+rVV10's adsorption energies of water, with no vibrations, against 10 heats measured on oxides' powders: 39% off on average (our mark is 25%), and 10 are too large in size; the changes between them are 59% off (mark 50%), and 26 of 33 go the right way. This missed our marks.", "r²SCAN+rVV10's adsorption energies of water and ammonia, with no vibrations, against 6 from thermal desorption off single faces of TiO2 and MgO: 24% off on average (our mark is 25%), and 5 are too large in size; the changes between them are 40% off (mark 50%), and 6 of 6 go the right way. This met our marks.", "r²SCAN+rVV10's surface energies with water, against 7 measured on powders: 62% off on average (our mark is 25%), and 0 are too large in size; the changes between them are 92% off (mark 50%), and 13 of 17 go the right way. This missed our marks.", "The crystals' ionisation energies in HSE06, one-shot or self-consistent, against 9 from photoemission on oxides and GaN: 7% off on average (our mark is 10%), and 3 are too large in size; the changes between them are 71% off (mark 50%), and 24 of 27 go the right way. This missed our marks.", "A search with twice the effort, from another seed, found a lower form, by over 0.02 J/m², in 3 of 34 films with an ending or moved ions that keep their phase. The largest gain was 0.09 J/m², or 8% of their mean surface energy.", "The records give the forms so found, but a film with no such start may have missed as much.", "With hydrogen on the faces, the levels depend on which of several nearly tied arrangements is lowest. In 33 of our first 94 watered films with several forms, those within 0.1 eV of each other differed by over 0.5 eV in the vacuum's step, and by up to 1.9 eV, or 30% of an ionisation energy.", "In PBEsol, Quantum ESPRESSO's energies for each area differ from VASP's by 1.1% on average, in 82 of our bare films.", "On average over the 306 of our bare Hf0.5Zr0.5O2 films that had both, one-shot HSE06 differs from self-consistent HSE06 by 0.2% in the energy for each area, +0.05 eV (+0.6%) in the ionisation energy and +0.13 eV (+2.4%) in the gap."], "doubts": ["Some of these results are doubtful; see the notes after them."], "thickness_at_the_crystal's_density_nm": 1.71, "r²SCAN+rVV10_phase": "Of the 36 bonds that its middle has as cut, it has broken 0, and it has made 0 new. As vectors they lie 0.03 Å from the crystal's. The coordination there is 5.8. So it keeps its phase. It is only metastable, as another film that was found lies 1.00 eV a cell (83 meV per cation) lower in r²SCAN+rVV10, at the same lattice. Of the 36 bonds that that one's middle has as cut, it has broken 0, and it has made 6 new. As vectors they lie 0.39 Å from the crystal's. The coordination there is 6.6. So it has left its phase, as it was cut. Of the compound's crystals that we calculated, each turned and strained to fit, the nearest to its middle is monoclinic (P2₁/c), with the atoms a root-mean-square 0.20 Å off, and the next is non-polar orthorhombic (Pbcn), at 0.32 Å. That is no close fit.", "energies": {"about": "The film's energy over that of its crystal and the gases, for the area of its two faces, so it's their mean. The cell takes up 4 H2O, as free molecules at 0 K.", "surface_energy_J_per_m2": {"r²SCAN+rVV10": -0.073, "r²SCAN": -0.112, "PBEsol": -0.187, "LDA": -0.458, "one-shot HSE06": -0.015, "HSE06": -0.021}, "the_compound's_usual_phase": "monoclinic (P2₁/c)", "the_film's_energy_over_that_phase's_crystal_and_the_gases_meV_per_cation": {"r²SCAN+rVV10": 112.5, "r²SCAN": 77.4, "PBEsol": 95.9, "LDA": 71.7, "one-shot HSE06": 78.1, "HSE06": 78.6}, "its_own_crystal's_part_of_that_meV_per_cation": {"r²SCAN+rVV10": 131.9, "r²SCAN": 107.4, "PBEsol": 146.2, "LDA": 194.4, "one-shot HSE06": 82.2, "HSE06": 84.1}, "coverage": "7.76 × (H2O taken up) per nm²", "energy_of_the_change_from_the_bare_film_eV": {"for": "each (H2O taken up)", "r²SCAN+rVV10": -1.366, "r²SCAN": -1.235, "PBEsol": -1.216, "LDA": -1.596, "one-shot HSE06": -1.081, "HSE06": -1.082, "methods_agree_on_the_sign": "yes"}}, "r²SCAN+rVV10_stress": {"about": "The film's stress beyond its crystal's, as the mean of its two faces. It's positive where a face would shrink, and x is along the cell's first axis.", "surface_stress_N_per_m": {"xx": 1.52, "yy": -1.19, "xy": 0.07}}, "levels_eV": {"the_top's_vacuum_over_the_bottom's": {"r²SCAN+rVV10": 0.58, "r²SCAN": 0.58, "PBEsol": 0.54, "LDA": 0.53, "HSE06": 0.58}, "about_the_edges": "Against the vacuum beside each face. The film's own edges are its last filled and first empty levels, wherever in the film they lie. The crystal's edges are those of the bulk, placed by the mean potential at the middle layers' cations, so they leave out surface states and confinement.", "the_film's_own_edges": {"r²SCAN+rVV10": {"top": {"ionisation_energy": 6.66, "electron_affinity": 1.83}, "bottom": {"ionisation_energy": 6.08, "electron_affinity": 1.24}, "gap": 4.84}, "one-shot HSE06": {"top": {"ionisation_energy": 7.44, "electron_affinity": 1.35}, "bottom": {"ionisation_energy": 6.86, "electron_affinity": 0.77}, "gap": 6.09}, "HSE06": {"top": {"ionisation_energy": 7.43, "electron_affinity": 1.44}, "bottom": {"ionisation_energy": 6.85, "electron_affinity": 0.85}, "gap": 5.99}}, "the_crystal's_edges": {"r²SCAN+rVV10": {"top": {"ionisation_energy": 6.85, "electron_affinity": 1.66}, "bottom": {"ionisation_energy": 6.27, "electron_affinity": 1.08}, "gap": 5.19}, "one-shot HSE06": {"top": {"ionisation_energy": 7.61, "electron_affinity": 1.2}, "bottom": {"ionisation_energy": 7.03, "electron_affinity": 0.62}, "gap": 6.42}, "HSE06": {"top": {"ionisation_energy": 7.62, "electron_affinity": 1.31}, "bottom": {"ionisation_energy": 7.04, "electron_affinity": 0.73}, "gap": 6.31}}, "change_in_the_crystal's_ionisation_energy_from_the_bare_film_as_the_faces'_mean": {"r²SCAN+rVV10": -1.3, "one-shot HSE06": -1.3, "HSE06": -1.27, "methods_agree_on_the_sign": "yes"}}, "r²SCAN+rVV10_structure": {"about": "Coordinations are Hoppe's effective ones, with their weighted bond lengths. An anion's charge is Bader's, with its hydrogens'. A face's anions are those down to 1.2 Å under its outer layer of cations. As cut, each layer has cations at more than one height, and the spacings are between the layers' mean heights, not between single planes.", "space_group_within_0.05_A": "P1", "its_cut_leaves_two_like_faces": true, "the_crystal": {"coordination": 5.8, "bond_A": 2.089, "bader_charge_e": 2.68, "anions": ["8 O on 3 cations at 2.10 Å, -1.34 e"]}, "layers_of_cations_from_the_top": {"coordination": [5.7, 5.8, 5.8, 5.8, 5.8, 5.7], "bond_A": [2.085, 2.089, 2.089, 2.089, 2.088, 2.087], "bader_charge_e": [2.68, 2.68, 2.68, 2.68, 2.68, 2.68]}, "spacings_between_them_A": [2.888, 2.864, 2.857, 2.86, 2.88], "their_changes_from_the_crystal's_percent": [1.4, 0.6, 0.3, 0.5, 1.1], "each_face's_anions_and_any_foreign_ones_inside": {"top": ["1 O on 2 cations at 2.00 Å, -1.28 e", "2 O on 3 cations at 2.11 Å, -1.34 e", "1 OH on 1 cation at 2.10 Å, -0.70 e", "1 OH on 2 cations at 2.14 Å, -0.70 e", "1 OH2 on 1 cation at 2.31 Å, +0.01 e"], "bottom": ["1 O on 2 cations at 2.00 Å, -1.29 e", "2 O on 3 cations at 2.11 Å, -1.34 e", "1 OH on 1 cation at 2.10 Å, -0.70 e", "1 OH on 2 cations at 2.13 Å, -0.70 e", "1 OH2 on 1 cation at 2.27 Å, +0.01 e"]}, "cell_A": [[4.949, 0.0, 0.0], [0.0, 5.209, 0.0], [0.0, 0.0, 34.2]], "fractional_positions": {"H": "0.8050 0.3170 0.7955; 0.2610 0.9566 0.7766; 0.5321 0.2743 0.7718; 0.9312 0.7819 0.7358; 0.9405 0.2781 0.2637; 0.5334 0.7704 0.2286; 0.2600 0.4579 0.2225; 0.8040 0.8297 0.2045", "O": "0.7147 0.3668 0.7717; 0.2485 0.1361 0.7700; 0.2072 0.5963 0.7315; 0.7826 0.9063 0.7310; 0.7126 0.4183 0.6870; 0.2671 0.0782 0.6847; 0.2700 0.5781 0.6485; 0.7179 0.9180 0.6482; 0.7756 0.4265 0.6009; 0.2234 0.0782 0.6006; 0.2254 0.5809 0.5654; 0.7729 0.9249 0.5653; 0.7224 0.4280 0.5170; 0.2752 0.0766 0.5168; 0.2714 0.5794 0.4821; 0.7260 0.9248 0.4819; 0.7770 0.4278 0.4335; 0.2225 0.0769 0.4335; 0.2287 0.5799 0.3986; 0.7735 0.9231 0.3980; 0.7166 0.4203 0.3505; 0.2748 0.0728 0.3503; 0.2647 0.5779 0.3149; 0.7163 0.9136 0.3122; 0.7924 0.4061 0.2677; 0.2035 0.0913 0.2676; 0.2540 0.6357 0.2302; 0.7163 0.8652 0.2290", "Zr": "0.0151 0.2636 0.7225; 0.5015 0.2501 0.6366; 0.0001 0.2530 0.5524; 0.4994 0.2526 0.4688; 0.9995 0.2535 0.3855; 0.4850 0.2452 0.3023", "Hf": "0.4848 0.7474 0.6960; 0.9977 0.7539 0.6130; 0.4989 0.7525 0.5297; 0.0001 0.7526 0.4463; 0.5023 0.7486 0.3623; 0.0130 0.7575 0.2771"}}, "notes_on_the_results": {"doubts": ["Any faces with which it leaves its phase are passed over, so its faces needn't be those that it has at other thicknesses.", "The bare film that its change counts from is only metastable, 0.08 J/m² over one that has left the phase, in r²SCAN+rVV10.", "No barrier towards the lower film was calculated, so this one may only rest on a shoulder on the way there."]}, "run_times": ["a crystal's r²SCAN+rVV10 relaxation in VASP, with steps from PET-MAD, 5 runs (12 to 24 atoms): 246 to 776 s each on 16 vCPUs (AMD EPYC, Intel Xeon).", "a search of the faces with the learned potential PET-MAD, 6 runs (36 to 48 atoms): 262 to 772 s each on 16 vCPUs (AMD EPYC, Intel Xeon).", "a film's r²SCAN+rVV10 relaxation in VASP, with steps from PET-MAD, 12 runs (36 to 48 atoms): 376 to 2,135 s each on 16 vCPUs (AMD EPYC, Intel Xeon).", "relaxations with the learned potential PET-MAD, 4 runs (36 to 48 atoms): 38 to 69 s each on 8 vCPUs (AMD EPYC, Intel Xeon).", "a film's single points in VASP, in r²SCAN+rVV10, r²SCAN, PBEsol and the LDA, with Bader's charges by critic2, 2 runs (36 to 48 atoms): 601 to 896 s each on 16 vCPUs (AMD EPYC).", "a film's one-shot HSE06 single point in VASP, after one in r²SCAN+rVV10, 2 runs (36 to 48 atoms): 423 to 613 s each on 16 vCPUs (AMD EPYC).", "a film's HSE06 single point in VASP, after one in r²SCAN+rVV10, 2 runs (36 to 48 atoms): 2,352 to 5,115 s each on 32 vCPUs (AMD EPYC).", "a crystal's single points in VASP, in r²SCAN+rVV10, r²SCAN, PBEsol and the LDA, with Bader's charges by critic2 (12 atoms): 136 s on 8 vCPUs (Intel Xeon).", "a crystal's one-shot HSE06 single point in VASP, after one in r²SCAN+rVV10, 3 runs (12 atoms): 123 to 210 s each on 8 vCPUs (AMD EPYC).", "a crystal's HSE06 single point in VASP, after one in r²SCAN+rVV10 (12 atoms): 802 s on 16 vCPUs (AMD EPYC).", "a crystal's single points in VASP, in r²SCAN+rVV10, r²SCAN, PBEsol and the LDA, with Bader's charges by critic2, 2 runs (12 atoms): 199 to 322 s each on 16 vCPUs (AMD EPYC, Intel Xeon).", "a crystal's HSE06 single point in VASP, after one in r²SCAN+rVV10, 2 runs (12 atoms): 631 to 929 s each on 32 vCPUs (AMD EPYC, Intel Xeon).", "a molecule's r²SCAN+rVV10 relaxation in VASP, and its single points in the other functionals (3 atoms): 457 s on 16 vCPUs (AMD EPYC)."]}